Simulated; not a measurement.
{"formula": "Ba2Zn2ClF7", "space_group": "P2_1/m", "property": "relaxed structure and formation energy", "method": {"name": "r²SCAN", "program": "dft", "known_error": "On oxides and halides in our tests, it missed measured formation enthalpies by 0.07 eV per atom and volumes by 1% on average. Its competing phases and elements may have used any of our builds. Put on one zero, their energies agreed within 0.13 meV per atom in nine of ten, but about one magnetic run in fifty ended in another state."}, "notes": ["A learned potential took the relaxation's first steps, and DFT finished it. No distortion of lower symmetry was looked for, except any that an order of spins or orbitals brings, so the crystal may be unstable against one.", "The hull is built from a list of measured and predicted phases of these elements, in the same method. Most of those were relaxed by a learned potential and then loosely by DFT, which in a few left the potential's cell as it was.", "A label such as Ba1 counts that element's sites, in the structure's order.", "The formation energy is relative to bcc Ba, hcp Zn, Cl₂ molecules and F₂ molecules.", "Our list of phases has no other structure of this formula, so none was compared.", "The gap of a halide in r²SCAN is typically 25 to 35% too narrow, by our tests."], "structure": {"cell": {"a": 7.668, "b": 5.797, "c": 8.923, "beta": 106.9}, "sites": [["Ba", "2e", 0.1662, 0.25, 0.4107], ["Ba", "2e", 0.2017, 0.25, 0.9267], ["Zn", "2e", 0.6724, 0.25, 0.2662], ["Zn", "2e", 0.6851, 0.25, 0.8281], ["Cl", "2e", 0.62, 0.25, 0.5311], ["F", "2e", 0.7544, 0.25, 0.0678], ["F", "4f", 0.1271, 0.5075, 0.1587], ["F", "4f", 0.1396, 0.5014, 0.6549], ["F", "4f", 0.493, 0.0024, 0.1702]], "relaxed_in": "r²SCAN", "before_relaxation": {"source": "a measured one from the Crystallography Open Database", "space_group": "P2_1/m", "cell": {"a": 7.7, "b": 5.801, "c": 8.939, "beta": 106.85}, "sites": [["Ba", "2e", 0.1683, 0.25, 0.4129], ["Ba", "2e", 0.1953, 0.25, 0.925], ["Zn", "2e", 0.6726, 0.25, 0.2646], ["Zn", "2e", 0.6816, 0.25, 0.8268], ["Cl", "2e", 0.6175, 0.25, 0.5299], ["F", "2e", 0.7527, 0.25, 0.0654], ["F", "4f", 0.1302, 0.5072, 0.1608], ["F", "4f", 0.1397, 0.5028, 0.6552], ["F", "4f", 0.4948, 0.0002, 0.1726]]}}, "values": {"formation_energy_eV_per_atom": -3.269, "energy_above_hull_meV_per_atom": 0, "cohesive_energy_eV_per_atom": 4.47, "band_gap_eV": 5.24, "gap_is_direct": true, "least_direct_gap_eV": 5.24, "density_g_per_cm3": 5.02, "volume_Å3_per_atom": 15.81, "magnetic_order": "none", "dimensions_of_bonding": 3, "is_polar": false, "nearest_neighbours_Å": {"Zn–F": 1.99, "Zn–Cl": 2.51, "Ba–F": 2.64}, "neighbours": {"Ba1": "6 F (2 at 2.64, 2 at 2.67 and 2 at 2.68 Å) and 3 Cl (2 at 3.30 and 1 at 3.33 Å)", "Ba2": "12 F at 2.74 to 3.09 Å", "Zn1 and Zn2": "5 F at 1.99 to 2.05 Å and 1 Cl at 2.51 to 2.55 Å [ZnF₅Cl octahedron, angles 86 to 97°]", "Cl": "2 Zn at 2.51 and 2.55 Å (160° apart) and 3 Ba (2 at 3.30 and 1 at 3.33 Å)", "F1 and F4": "2 Zn at 2.00 to 2.05 Å (149 to 155° apart) and 2 Ba at 2.92 to 3.09 Å", "F2 and F3": "1 Zn at 1.99 to 2.01 Å and 3 Ba at 2.64 to 2.79 Å"}, "shortest_distances_of_other_pairs_Å": {"Ba–Zn": 3.58, "Zn–Zn": 3.91}, "lowest_mixture_of_other_formulas": [{"formula": "Ba2Zn3F10", "space_group": "C2/m", "share_of_atoms": 0.469, "formation_energy_eV_per_atom": -3.253, "structure_is_from": "the Materials Project"}, {"formula": "Ba2Zn7F18", "space_group": "P-1", "share_of_atoms": 0.281, "formation_energy_eV_per_atom": -2.968, "structure_is_from": "the Materials Project"}, {"formula": "BaClF", "space_group": "P4/nmm", "share_of_atoms": 0.25, "formation_energy_eV_per_atom": -3.637, "structure_is_from": "the Materials Project"}], "energy_above_that_mixture_meV_per_atom": 0}, "measured": ["Measured at an unlisted temperature: a = 7.700 Å, b = 5.801 Å, c = 8.939 Å and β = 106.85° (Maguer et al., Journal of Solid State Chemistry, 1995; COD 1000389). The relaxed volume is 0.7% smaller. In the measured cell, the relaxed fractional coordinates put every atom within 0.05 Å of its measured place.", "Measured: volume 15.92 Å³/atom (diffraction)."], "notes_on_the_results": {"notes": ["Through its 3 Cl and 6 F, Ba1 shares edges with 8 Ba and 5 Zn, and corners with 2 Ba and 2 Zn. Through its 12 F, Ba2 shares faces with 4 Zn, edges with 8 Ba and 3 Zn, and corners with 2 Ba. Through its 1 Cl and 5 F, each Zn shares faces with 2 Ba, edges with 4 Ba, and corners with 1 Ba and 4 Zn (Zn–F/Cl–Zn 149 to 160°).", "The relaxed crystal is itself among the listed phases, one from the Materials Project, and the Materials Project or the COD lists a sample in its space group.", "No moments survive from a start with parallel spins.", "The band gap is direct, at Γ. The valence bands are as high at a point near k = (0.5, 0.17, 0), to within 0.01 eV. Here k is in the reciprocal axes of the conventional cell."]}, "run_times": {"relaxation_and_ground_state": ["r²SCAN single point (24 atoms, 24 k-points, spin-polarised): 25 s on 4 vCPUs (AMD EPYC).", "r²SCAN single point (24 atoms, 120 k-points): 12 s on 16 vCPUs (AMD EPYC).", "r²SCAN relaxation (24 atoms, 24 k-points, 4 steps): 10 s on 16 vCPUs (AMD EPYC).", "r²SCAN single point with band energies, 2 runs (24 atoms, 24 k-points): 14 s (bands at 44 k-points) and 21 s (bands at 71 k-points) on 16 vCPUs (AMD EPYC).", "Together these used 17 vCPU-minutes."]}}